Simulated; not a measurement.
{"formula": "PtAgB", "space_group": "R-3m", "property": "relaxed structure and formation energy", "method": {"name": "r²SCAN", "program": "our DFT code", "known_error": "On alloys and other crystals with few anions or none in our tests, it missed measured formation enthalpies by 0.05 eV per atom and volumes by 1.5% on average. Its competing phases and elements may have used any of our builds. Put on one zero, their energies agreed within 0.13 meV per atom in nine of ten, but about one magnetic run in fifty ended in another state."}, "notes": ["A learned potential took the relaxation's first steps, and DFT finished it. No distortion of lower symmetry was looked for, except any that an order of spins or orbitals brings, so the crystal may be unstable against one.", "The values with spin–orbit coupling rest on a further run, with no atom moved. All the others leave it out. In our tests on six compounds, our DFT code and VASP differed by 0.01 eV per atom on average in the coupling's effect on the formation energy.", "The hull is built from a list of measured and predicted phases of these elements, in the same method. Most of those were relaxed by a learned potential and then loosely by DFT, which in a few left the potential's cell as it was.", "In our tests the cohesive energies of 22 transition metals missed by 0.4 eV per atom on average, and a compound carries its elements' errors in proportion.", "The states at the Fermi level are averaged over about 0.1 eV.", "The formation energy is relative to fcc Pt, fcc Ag and α-rhombohedral B.", "Our list of phases has no other structure of this formula, so none was compared."], "values": {"formation_energy_eV_per_atom": -0.112, "energy_above_hull_meV_per_atom": 31, "cohesive_energy_eV_per_atom": 5.03, "band_gap_eV": 0.0, "states_at_fermi_level_per_eV_per_atom": 0.11, "unenhanced_sommerfeld_coefficient_mJ_per_K2_per_mol_of_atoms": 0.26, "density_g_per_cm3": 12.55, "volume_Å3_per_atom": 13.83, "magnetic_order": "none", "formation_energy_with_spin_orbit_eV_per_atom": -0.098, "band_gap_with_spin_orbit_eV": 0.0, "states_at_fermi_level_with_spin_orbit_per_eV_per_atom": 0.1, "dimensions_of_bonding": 3, "is_polar": false, "nearest_neighbours_Å": {"B–B": 2.06, "Pt–B": 2.11, "Pt–Ag": 2.87}, "neighbours": {"Pt": "4 B (3 at 2.11 and 1 at 2.14 Å) and 3 Ag at 2.87 Å [PtB₄, all to one side, with angles of 58 and 94°]", "Ag": "3 Pt at 2.87 Å and 9 Ag (3 at 2.88 and 6 at 3.10 Å) [cuboctahedron]", "B": "3 B at 2.06 Å and 4 Pt (3 at 2.11 and 1 at 2.14 Å)"}, "shortest_distances_of_other_pairs_Å": {"Pt–Pt": 3.1}, "lowest_mixture_of_other_formulas": [{"formula": "Pt3AgB", "space_group": "C2/m", "share_of_atoms": 0.556, "formation_energy_eV_per_atom": -0.258, "structure_is_from": "OQMD"}, {"formula": "Ag", "share_of_atoms": 0.222}, {"formula": "B", "share_of_atoms": 0.222}], "energy_above_that_mixture_meV_per_atom": 31}, "structure": {"cell": {"a": 3.096, "c": 29.99}, "sites": [["Pt", "6c", 0, 0, 0.1123], ["Ag", "6c", 0, 0, 0.3709], ["B", "6c", 0, 0, 0.1837]], "relaxed_in": "r²SCAN", "before_relaxation": {"source": "a calculated one from the Alexandria database", "space_group": "R-3m", "cell": {"a": 3.132, "c": 30.21}, "sites": [["Pt", "6c", 0, 0, 0.1128], ["Ag", "6c", 0, 0, 0.3713], ["B", "6c", 0, 0, 0.1838]]}}, "notes_on_the_results": {"notes": ["No lower state came from starting with parallel spins."]}, "run_times": {"relaxation_and_ground_state": ["The learned potential PET-MAD, first guess at the structure, which DFT may not use (6 atoms): 13 s on 4 vCPUs (AMD EPYC).", "Our DFT code, r²SCAN single point, 5 runs (6 atoms): from 7 s (121 k-points, spin-polarised) to 12 s (1,024 k-points) on 4 vCPUs (AMD EPYC), summing to 45 s.", "Our DFT code, r²SCAN relaxation (6 atoms, 432 k-points, 7 steps): 16 s on 4 vCPUs (AMD EPYC).", "Our DFT code, r²SCAN relaxation (6 atoms, 1,024 k-points, 5 steps): 8 s on 16 vCPUs (AMD EPYC).", "Our DFT code, r²SCAN single point with band energies (6 atoms, 675 k-points, bands at 276 k-points): 19 s on 4 vCPUs (AMD EPYC).", "Our DFT code, r²SCAN single point with density of states (6 atoms, 256 k-points, 2,048-point k-mesh for the density of states): 11 s on 4 vCPUs (AMD EPYC).", "Our DFT code, r²SCAN+SOC single point with density of states (6 atoms, 256 k-points, 2,048-point k-mesh for the density of states): 11 s on 16 vCPUs (AMD EPYC).", "Together these used 12 vCPU-minutes."]}}